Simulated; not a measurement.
{"formula": "NpSb2", "space_group": "Cmce", "property": "a calculation that gave no result", "of": {"calculation": "small strains"}, "method": {"name": "small strains, for the crystal as relaxed in r²SCAN+rVV10", "program": "The DFT code for the ground state"}, "notes": ["The remaining notes are on the crystal's structure and ground state.", "A partly filled 5f shell has several states in r²SCAN, and a calculation can end in one that is up to 0.1 eV per atom above the lowest, with another gap and another ranking of the magnetic orders. In our tests, r²SCAN's volumes for metals with moments on uranium, plutonium or americium ran from 6% too small to 15% too large.", "The ground state's moments on neptunium are the spins alone, without the orbital moments that spin–orbit coupling brings. The real moments on neptunium, and their order, may be quite different, and in many such metals they vanish.", "DFT can miss strong correlation in the 5f bands of neptunium, so the real states at the Fermi level may be quite different.", "r²SCAN+rVV10 can give a metal moments that are too large, or that the real one lacks, and can choose the wrong order."], "caution": "The crystal's structure or ground state is in some doubt; see the notes after the results.", "structure": {"cell": {"a": 6.221, "b": 6.096, "c": 17.869}, "sites": [["Np", "8f", 0, 0.1406, 0.1101], ["Sb", "8e", 0.25, 0.3778, 0.25], ["Sb", "8f", 0, 0.139, 0.4354]], "relaxed_in": "r²SCAN+rVV10", "starting_structure": "a calculated one from the Materials Project"}, "ground_state": {"method": "r²SCAN+rVV10", "program": "dft", "energy_above_hull_meV_per_atom": 0, "magnetic_order": "antiferromagnetic"}, "notes_on_the_results": {"notes": ["A strained cell's electrons did not reach self-consistency.", "The remaining notes are on the crystal's structure and ground state.", "A distortion to a lower symmetry shifts atoms by up to 0.03 Å, which is averaged out in the structure that is given."]}, "run_times": {"this_calculation": ["r²SCAN+rVV10 relaxation in a fixed cell for the elastic constants, with its SCF unconverged, 16 runs (24 atoms, 198 k-points, spin-polarised): 70 min to 3.2 h each on 16 vCPUs (AMD EPYC), summing to 30 h.", "r²SCAN+rVV10 relaxation in a fixed cell for the elastic constants, 2 runs (24 atoms, 198 k-points, spin-polarised): 4.2 h (4 steps) and 6.3 h (5 steps) on 16 vCPUs (AMD EPYC).", "Together these used 655 vCPU-hours."]}}